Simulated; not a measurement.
{"formula": "Nb2Pd9Al", "space_group": "P4/mmm", "property": "orbital make-up of the electronic states", "method": {"name": "r²SCAN, with Löwdin's projections of the states", "program": "our DFT code", "known_error": "In our tests on 61 crystals, our DFT code and VASP agreed within 0.05 eV on a centre and 1 point on a share nine times in ten, but another choice of orbitals often changes a share by 10 to 60% of itself, and typically moves a centre by 0.1 eV, or by 0.3 for an early metal's d and 0.7 for a metal's p."}, "notes": ["Our DFT code projects the states on free atoms' orbitals, made orthogonal by Löwdin's method, and our own script averages over energy, so counts and shares are approximate.", "A shell's centre is the mean energy of the middle 80% of its filled states, over all its element's atoms, and its marks are the means around their 10% and 90% points. Its count includes its share of the bonds, so a formally empty shell has one too.", "Energies are from the Fermi level, and states are counted down to −12 eV, or −17 for Nb 4d and Al 3p. A shell may have gaps between its marks, so its centre is a mean and needn't be a level. Weight in a distant band can pull a mark far out, and the centre too.", "Densities of states are of both spins, and are converged to about 5%, except beside narrow peaks and in dips. Those at the Fermi level are averaged over about 0.1 eV, so beside a steep edge they take in its tail.", "The rest of the states lies in shells that aren't named, such as most elements' outer s, or in no orbital, as between the atoms. Most metals' empty p shells aren't projected on, so their neighbours' counts and shares take in part of that weight."], "caution": "The crystal's structure or ground state is in some doubt; see the notes after the results.", "structure": {"cell": {"a": 3.916, "c": 11.773}, "sites": [["Nb", "2g", 0, 0, 0.3272], ["Pd", "1c", 0.5, 0.5, 0], ["Pd", "2e", 0, 0.5, 0.5], ["Pd", "2h", 0.5, 0.5, 0.3338], ["Pd", "4i", 0, 0.5, 0.1664], ["Al", "1a", 0, 0, 0]], "relaxed_in": "r²SCAN", "starting_structure": "a calculated one from the Alexandria database"}, "values": {"filled_shells": {"Nb 4d": {"electrons_per_atom": 4.0, "centre_eV": -3.66, "lower_mark_eV": -6.0, "upper_mark_eV": -0.7}, "Pd 4d": {"electrons_per_atom": 9.2, "centre_eV": -3.85, "lower_mark_eV": -5.8, "upper_mark_eV": -1.8}, "Al 3p": {"electrons_per_atom": 2.0, "centre_eV": -4.26, "lower_mark_eV": -6.5, "upper_mark_eV": -0.9}}, "states_at_the_fermi_level_per_eV_per_atom": 0.69, "mean_states_per_eV_per_atom_in_ranges_from_the_fermi_level": {"−1.5 to 0 eV": 0.45, "−0.3 to 0 eV": 0.32, "0 to 0.3 eV": 1.13, "0 to 1.5 eV": 0.94}, "shares_at_the_fermi_level_percent": {"Nb 4d": 53, "Pd 4d": 30, "Al 3p": 8, "the rest": 9}, "states_at_the_fermi_level_per_eV_per_atom_of_its_element": {"Nb 4d": 2.19, "Pd 4d": 0.27, "Al 3p": 0.67}}, "ground_state": {"method": "r²SCAN", "program": "our DFT code", "energy_above_hull_meV_per_atom": 45, "magnetic_order": "ferromagnetic", "kind_of_order_is_decided_in_this_method": false}, "notes_on_the_results": {"notes": ["Within 1.5 eV of the Fermi level the density of states, per eV and atom and averaged over about 0.1 eV, is highest (1.34) at +0.55 eV. It stays above half of that from −0.03 to +1.03 eV. Within 1.5 eV of the Fermi level it is lowest (0.080) at −0.50 eV.", "The remaining notes are on the crystal's structure and ground state.", "The magnetic order is undecided, since the lowest states are too close to rank with confidence. DFT often gives a metal weak moments that the real one lacks, so this one's may not be real."]}, "run_times": {"this_property": ["Our DFT code, r²SCAN single point with density of states (12 atoms, 243 k-points, 1,734-point k-mesh for the density of states, spin-polarised): 48 s on 16 vCPUs (Intel Xeon)."]}}